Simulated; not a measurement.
{"formula": "PdPt4Se8", "space_group": "R-3m", "property": "electric field gradients and quadrupole couplings", "method": {"name": "r²SCAN", "program": "dft", "known_error": "In our tests on 74 crystals, 83 quadrupole couplings of various elements lay typically 10% from the measured ones, and within 25% four times in five, though small ones can be far off."}, "notes": ["The gradients are for atoms at rest. Vzz is the tensor's principal value of largest size. A site's number counts its element's sites in the structure's order.", "Spin–orbit coupling is left out, which can move the gradients at and beside Pt. In our tests it moved some heavy elements' by next to nothing, and Bi's in Bi₂Se₃ by over half."], "structure": {"cell": {"a": 7.424, "c": 18.385}, "sites": [["Pd", "3a", 0, 0, 0], ["Pt", "3b", 0, 0, 0.5], ["Pt", "9d", 0.5, 0, 0.5], ["Se", "6c", 0, 0, 0.2387], ["Se", "18h", 0.1611, 0.8389, 0.0933]], "relaxed_in": "r²SCAN", "starting_structure": "a calculated one from the Alexandria database"}, "values": {"sites": {"Pd": {"Vzz_1e21_V_per_m2": null}, "Pt1": {"Vzz_1e21_V_per_m2": null}, "Pt2": {"Vzz_1e21_V_per_m2": null}, "Se1": {"Vzz_1e21_V_per_m2": -9.43, "asymmetry": 0.0, "Vzz_axis": "along c"}, "Se2": {"Vzz_1e21_V_per_m2": -6.03, "asymmetry": 0.08, "Vzz_axis": "at 50° to its shortest bond (to Pt)"}}}, "ground_state": {"method": "r²SCAN", "program": "dft", "energy_above_hull_meV_per_atom": 57, "magnetic_order": "none"}, "notes_on_the_results": {"notes": ["In 10²¹ V/m², Vzz comes out as +2.06 (asymmetry 0.00) at Pd, +7.88 (asymmetry 0.00) at Pt1 and +7.09 (asymmetry 0.46) at Pt2. That isn't given as a value, since it's what is left of large parts that cancel, on which our codes have disagreed.", "By Löwdin's projections, Se1's p orbital along the axis of Vzz holds 1.52 electrons, and the two across it 1.40 each on average; Se2's p orbital along the axis of Vzz holds 1.48 electrons, and the two across it 1.42 each on average. These counts move charge from anions to cations, so they compare only between sites with like neighbours, and to about 0.03 electron. In our tests an imbalance of under 0.2 electron followed the gradient poorly."]}, "run_times": {"this_property": ["r²SCAN single point with electric field gradients (13 atoms, 9×9×9 k-mesh): 14 s on 16 vCPUs (AMD EPYC).", "r²SCAN single point with electric field gradients (13 atoms, 7×7×7 k-mesh): 41 s on 4 vCPUs (Intel Xeon).", "r²SCAN single point (13 atoms, 7×7×7 k-mesh): 35 s on 4 vCPUs (AMD EPYC).", "Together these used 8.8 vCPU-minutes."]}}